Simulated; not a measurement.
{"formula": "Ba2AsTe5", "space_group": "Cm", "property": "electric field gradients and quadrupole couplings", "method": {"name": "r²SCAN+rVV10", "program": "dft", "known_error": "In our tests on 74 crystals, 83 quadrupole couplings of various elements lay typically 10% from the measured ones, and within 25% four times in five, though small ones can be far off."}, "notes": ["The gradients are for atoms at rest. Vzz is the tensor's principal value of largest size. A coupling is the size of eQVzz/h, for the isotope's tabulated quadrupole moment Q (Stone, IAEA, INDC(NDS)-0833, 2021). A site's number counts its element's sites in the structure's order.", "Spin–orbit coupling is left out, which can move the gradients at and beside Te. In our tests it moved some heavy elements' by next to nothing, and Bi's in Bi₂Se₃ by over half.", "At Ba, Te1, Te2, Te3 and Te4, a coarser mesh of k-points may change the gradient by up to a quarter, or by 0.04 × 10²¹ V/m² where it is small."], "values": {"sites": {"Ba": {"Vzz_1e21_V_per_m2": 1.93, "asymmetry": 0.42, "isotope": "137Ba", "quadrupole_coupling_size_MHz": 11.0, "highest_NQR_line_MHz": 5.67}, "As": {"Vzz_1e21_V_per_m2": 9.07, "asymmetry": 0.05, "Vzz_axis": "along a (towards a neighbouring Te)", "isotope": "75As", "quadrupole_coupling_size_MHz": 68.2, "highest_NQR_line_MHz": 34.1}, "Te1": {"Vzz_1e21_V_per_m2": 20.1, "asymmetry": 0.33}, "Te2": {"Vzz_1e21_V_per_m2": 77.9, "asymmetry": 0.04}, "Te3": {"Vzz_1e21_V_per_m2": 67.3, "asymmetry": 0.11}, "Te4": {"Vzz_1e21_V_per_m2": 67.0, "asymmetry": 0.02}}}, "structure": {"cell": {"a": 8.738, "b": 11.598, "c": 7.228, "beta": 127.01}, "sites": [["Ba", "4b", 0, 0.2441, 0], ["As", "2a", 0.45, 0, 0.5536], ["Te", "2a", 0.1167, 0, 0.5426], ["Te", "2a", 0.2656, 0, 0.0113], ["Te", "2a", 0.7326, 0, 0.0003], ["Te", "4b", 0.0085, 0.2645, 0.5032]], "relaxed_in": "r²SCAN+rVV10", "starting_structure": "a calculated one from the Alexandria database"}, "ground_state": {"method": "r²SCAN+rVV10", "program": "dft", "energy_above_hull_meV_per_atom": 102, "magnetic_order": "none"}, "notes_on_the_results": {"notes": ["By Löwdin's projections, As's p orbital along the axis of Vzz holds 0.99 electrons, and the two across it 1.09 each on average. These counts move charge from anions to cations, so they compare only between sites with like neighbours, and to about 0.03 electron. In our tests an imbalance of under 0.2 electron followed the gradient poorly."]}, "run_times": {"this_property": ["r²SCAN+rVV10 single point with electric field gradients, 2 runs (8 atoms): 33 s (648 k-points) and 62 s (1,372 k-points) on 16 vCPUs (AMD EPYC).", "r²SCAN+rVV10 single point (8 atoms, 288 k-points): 26 s on 16 vCPUs (AMD EPYC).", "Together these used 32 vCPU-minutes."]}}